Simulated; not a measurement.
{"formula": "C7H5MgNO5", "space_group": "P2_1/c", "property": "band gap", "method": {"name": "HSE06, without phonons or spin–orbit coupling, but for the values that name the coupling", "program": "dft", "known_error": "In our tests on crystals other than halides to which it gave 4 to 6 eV, HSE06 missed 14 measured band gaps by 0.4 eV on average, nearly always too narrow, and 28 edges of absorption by as much, either way."}, "notes": ["HSE06's band edges were sought on its k-mesh, at points where the ground state's bands lie at or near their edges, and where its own levels pointed to a narrower gap. So a place that symmetry doesn't fix is usually taken from those bands, and is only rough.", "Coordinates of k are in the reciprocal axes of the conventional cell."], "structure": {"cell": {"a": 8.795, "b": 9.82, "c": 8.519, "beta": 97.01}, "sites": [["N", "4e", 0.1275, 0.0658, 0.2896], ["H", "4e", 0.0027, 0.2374, 0.589], ["H", "4e", -0.0037, 0.5309, 0.6069], ["H", "4e", 0.2512, 0.6821, 0.066], ["H", "4e", 0.4093, 0.7148, 0.7595], ["H", "4e", 0.4574, 0.6323, 0.9099], ["Mg", "4e", 0.3583, 0.0584, 0.2074], ["C", "4e", 0.005, 0.6818, 0.0211], ["C", "4e", 0.0067, 0.5326, 0.2898], ["C", "4e", 0.1285, 0.1414, 0.4208], ["C", "4e", 0.1448, 0.6505, 0.1071], ["C", "4e", 0.1466, 0.5772, 0.2471], ["C", "4e", 0.2848, 0.1808, 0.501], ["C", "4e", 0.292, 0.5532, 0.3558], ["O", "4e", 0.2767, 0.5138, 0.493], ["O", "4e", 0.2928, 0.2518, 0.1258], ["O", "4e", 0.3852, 0.6313, 0.8115], ["O", "4e", 0.3982, 0.1407, 0.435], ["O", "4e", 0.4154, 0.5799, 0.3023]], "relaxed_in": "r²SCAN+rVV10", "starting_structure": "a measured one from the Crystallography Open Database"}, "values": {"band_gap_eV": 4.57, "gap_type": "direct", "valence_top_at": "near k = (0.02, 0.03, 0.23)", "conduction_bottom_at": "near k = (0.02, 0.03, 0.23)", "least_direct_gap_eV": 4.57, "band_gap_with_spin_orbit_eV": 4.57}, "ground_state": {"method": "r²SCAN+rVV10", "program": "dft", "energy_above_hull_meV_per_atom": 166, "band_gap_eV": 3.37, "magnetic_order": "none"}, "notes_on_the_results": {"notes": ["The valence bands are as high at the zone-boundary point k = (0.5, 0, −0.5), to within 0.01 eV.", "Spin–orbit coupling doesn't change the gap in r²SCAN on this structure, and so is taken not to change HSE06's."]}, "run_times": {"this_property": ["HSE06 single point with band energies (76 atoms, 8 k-points, bands at 5 k-points): 28 s on 32 vCPUs (AMD EPYC).", "r²SCAN single point, 2 runs (76 atoms): 10 s (16 k-points) and 15 s (60 k-points) on 16 vCPUs (AMD EPYC).", "r²SCAN single point with band energies, 3 runs (76 atoms, 16 k-points): from 15 s (bands at 15 k-points) to 31 s (bands at 69 k-points) on 16 vCPUs (AMD EPYC), summing to 62 s.", "r²SCAN+SOC single point with band energies (76 atoms, 16 k-points, with a search for the band edges over many further k-points): 34 s on 16 vCPUs (AMD EPYC).", "Together these used 47 vCPU-minutes.", "Of these, the runs added for a study of the band edges with spin–orbit coupling (methods run: r²SCAN, r²SCAN+SOC) used 32 vCPU-minutes.", "A calculation may also rest on runs that weren't added for it."]}}